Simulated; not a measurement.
{"material": "amorphous SiO₂/largely crystalline HfO₂ with an oxide layer of 50% Ba and 50% Nb", "family": "dipole layers between amorphous silica and largely crystalline hafnia", "design": {"dopant": "Ba", "codopant": "Nb", "share": 50}, "added_cations_1e14_per_cm2": {"Ba": 3.63, "Nb": 3.63}, "method": "Learned potentials made this structure. NEP89 quenched the two films, and PET-MAD relaxed them, and then, with every mass set to 25 u, melted the middle of the stack at 5000 K, held it at 3200 K for 4.5 ps, cooled it to 1400 K in 9 ps and then to 100 K, and relaxed it. r²SCAN at 500 eV (PAW, Γ point, dipole correction) then relaxed it for up to 12 steps, towards 0.12 eV/Å. Atoms tagged 0 stayed where the potentials put them, and those tagged 2 moved as one body. The undoped stacks' and crystalline oxides' values were calculated beforehand in the DFT code, with the same PAW files. A threshold shift is the vacuum step of a blank, which is the same stack with a layer of HfO₂, less this stack's.", "check_against_measurements": "This method missed its check: for six elements, differences between mean shifts were 0.32 V off, where 0.25 was allowed and predicting no change gives 0.44. That supports a large change's direction, and not its size. The other quantities are unchecked. No measured shift was compared for Ba. No measured shift was compared for Nb.", "limits": "There is no silicon channel, gate metal or fixed charge, and the layer was put at the interface by hand. The potentials have no explicit long-range electrostatics. PET-MAD's energies favour large dipoles more than r²SCAN's do, so it probably exaggerates differences between layers. The slab's free faces can set its gap. The melt's height is fixed by an assumed volume for each oxide, which the added thickness mostly repeats.", "note": "This is one small glass. Its step scatters from glass to glass by 0.6 to 1.2 V, depending on the layer, so only the mean of many is a prediction. A state's shares are as the DFT code divides it among the atoms, and another division would give other shares.", "zero_of_the_shifts": "The blank only adds HfO₂ to HfO₂, which should shift nothing, yet its vacuum step lies 0.26 ± 0.05 V from that of the stack with no layer, for an unknown cause. So the zero of these shifts is unsure by about that much, and those from the blank were mostly more negative than the measured ones.", "threshold_shift_of_all_cells_V": {"mean": -0.804, "standard_error": 0.074, "cells": 128, "mean_from_the_stack_with_no_layer": -0.539}, "r2SCAN": {"vacuum_step_hafnia_less_silica_eV": -0.197, "slab_gap_eV": 3.28, "highest_filled_state_shares": {"O": 0.94, "Si": 0.0, "Hf": 0.04, "Nb": 0.0, "Ba": 0.02}, "lowest_empty_state_shares": {"O": 0.29, "Si": 0.0, "Hf": 0.03, "Nb": 0.67, "Ba": 0.0}, "threshold_shift_V": -1.708, "largest_force_left_eV_per_angstrom": 0.088, "dopants": {"Ba": {"effective_coordination_number": 4.76, "oxygen_bond_angstrom": 2.661, "share_of_its_oxygens_on_Si": 0.7, "share_of_its_oxygens_on_Hf": 0.1}, "Nb": {"effective_coordination_number": 4.73, "oxygen_bond_angstrom": 1.928, "share_of_its_oxygens_on_Si": 0.18, "share_of_its_oxygens_on_Hf": 0.53}}, "Si_O_Si_bridges": 44, "oxygens_on_one_Si": 8, "O_O_bonds": 0}, "structure_from_the_learned_potentials": {"cell_angstrom": [10.5, 10.5, 30.0], "elements": "O O O O O Si O Si O O O O Si O Si O Si O Si O O O O Si O Si Si Si O Si O O O Si O Si Si O Si Si O O Si O O Si O Si O O O O O O O Si Si O O O O Si O O O O O O Si O O Si O Hf O O O O Hf Hf O O Hf O O Hf O O Hf O Hf O O O O O Hf O Hf O O O O O O O Hf O O O Hf Hf Hf O O Hf O Hf Hf O O O Hf Hf Hf O O O O O O Hf Hf Hf O O Hf O O O O O O Hf O O O Nb O Nb O O O Ba O Nb Ba O O O Ba O Ba O Nb O", "tags": "0001011101010110011000000001011011100000001011011100110001011111101111011222212112112211212122221211222212212112211212122211112221121112111112121111111111111111111111", "positions_angstrom": [[1.98, 3.914, 8.155], [7.871, 2.614, 8.273], [5.545, 5.747, 6.777], [2.977, 2.375, 15.482], [4.013, 0.08, 6.197], [2.081, 1.744, 12.031], [3.827, 5.415, 10.957], [1.088, 4.552, 11.764], [9.98, 6.447, 5.396], [10.265, 4.06, 12.528], [4.756, 4.007, 8.545], [6.2, 1.432, 12.315], [0.583, 4.335, 8.885], [5.307, 7.823, 10.64], [4.252, 8.655, 11.502], [0.914, 9.46, 9.135], [7.845, 2.907, 6.658], [3.655, 1.477, 12.276], [2.208, 10.335, 9.699], [8.814, 4.104, 6.137], [8.344, 1.584, 5.823], [6.611, 7.559, 8.454], [1.002, 4.284, 5.742], [5.262, 9.753, 6.813], [1.362, 9.98, 6.621], [8.335, 0.04, 6.345], [10.143, 5.045, 6.236], [7.27, 1.342, 13.53], [5.351, 8.254, 6.19], [8.299, 6.877, 12.338], [7.683, 10.241, 13.359], [2.798, 0.661, 8.449], [7.883, 7.249, 10.79], [6.472, 9.067, 13.617], [1.233, 1.411, 13.336], [9.176, 7.733, 6.034], [5.084, 4.227, 6.975], [10.095, 8.07, 7.331], [2.203, 3.553, 6.567], [0.196, 9.522, 7.686], [6.27, 3.27, 6.408], [4.989, 9.603, 8.4], [4.937, 2.448, 12.403], [9.394, 0.018, 7.6], [8.705, 0.985, 10.269], [4.907, 4.559, 10.095], [2.123, 1.965, 6.262], [3.418, 6.106, 12.433], [8.301, 2.573, 13.272], [6.242, 5.444, 10.007], [6.756, 10.362, 6.684], [8.835, 9.25, 5.416], [3.13, 7.702, 12.136], [6.055, 9.109, 15.157], [10.26, 2.956, 9.058], [2.582, 0.539, 6.85], [6.294, 7.138, 6.907], [3.41, 9.663, 10.55], [7.734, 7.048, 6.226], [4.373, 6.036, 13.686], [8.345, 3.528, 10.747], [8.693, 3.842, 12.288], [7.137, 7.626, 13.265], [1.916, 5.532, 12.716], [1.516, 0.778, 10.835], [10.331, 5.324, 7.838], [5.115, 3.214, 10.979], [0.755, 5.128, 10.282], [8.844, 2.419, 9.624], [7.982, 5.262, 12.701], [3.7, 4.014, 6.159], [6.52, 7.031, 9.955], [1.678, 2.302, 20.865], [1.654, 7.34, 23.077], [5.151, 0.657, 24.604], [10.403, 0.971, 22.778], [5.15, 3.464, 24.542], [10.407, 5.04, 18.927], [8.654, 2.09, 23.072], [5.087, 1.046, 19.195], [0.9, 8.3, 16.666], [1.651, 0.658, 24.6], [3.401, 3.736, 20.427], [6.888, 2.186, 19.051], [5.155, 8.718, 24.551], [5.154, 7.341, 23.081], [8.498, 8.817, 16.578], [5.185, 0.936, 17.017], [3.404, 10.006, 24.176], [1.641, 7.623, 20.954], [10.405, 10.008, 24.174], [5.153, 4.812, 20.559], [3.403, 0.972, 22.784], [8.654, 5.905, 24.602], [5.149, 5.904, 24.604], [6.907, 8.749, 22.599], [7.016, 10.288, 16.64], [10.403, 6.224, 22.782], [8.665, 1.094, 19.164], [5.11, 7.598, 20.853], [1.652, 5.904, 24.598], [3.403, 6.224, 22.782], [1.65, 3.465, 24.537], [6.903, 6.225, 22.789], [10.366, 10.144, 18.747], [3.397, 3.494, 22.587], [10.401, 4.754, 24.167], [6.737, 10.154, 18.647], [10.403, 8.745, 22.596], [8.658, 4.84, 20.813], [10.408, 3.66, 20.466], [3.399, 4.754, 24.168], [5.152, 2.09, 23.075], [5.159, 10.112, 20.635], [10.351, 7.494, 19.079], [6.905, 10.007, 24.18], [5.081, 2.319, 20.876], [1.652, 2.089, 23.068], [6.848, 8.904, 20.438], [1.656, 8.716, 24.546], [8.652, 3.466, 24.541], [10.398, 3.495, 22.584], [1.615, 6.251, 19.396], [5.159, 6.291, 18.989], [10.339, 8.924, 20.471], [8.584, 10.092, 20.546], [6.901, 3.498, 22.589], [6.903, 0.975, 22.791], [8.655, 8.717, 24.554], [3.332, 10.33, 18.905], [1.572, 10.171, 20.589], [6.901, 4.755, 24.173], [6.883, 3.706, 20.42], [3.407, 8.919, 20.432], [8.648, 7.586, 20.983], [8.658, 0.658, 24.601], [8.649, 6.235, 19.395], [1.635, 4.855, 20.839], [3.254, 5.095, 18.883], [1.432, 0.764, 17.139], [8.687, 2.345, 20.891], [3.412, 8.748, 22.594], [6.986, 7.501, 19.044], [8.654, 7.344, 23.082], [5.145, 6.593, 17.081], [8.623, 0.85, 17.112], [2.948, 10.111, 14.902], [1.77, 0.855, 15.242], [1.991, 3.239, 11.48], [1.72, 1.026, 19.186], [9.727, 7.429, 12.634], [0.01, 10.435, 15.08], [6.667, 1.388, 15.028], [6.401, 5.657, 15.211], [10.48, 2.149, 19.042], [10.194, 9.602, 16.803], [6.089, 0.763, 9.619], [5.071, 3.178, 13.813], [7.035, 5.033, 18.841], [5.32, 3.727, 16.585], [10.073, 9.848, 12.195], [5.203, 9.381, 12.618], [3.33, 7.745, 15.871], [3.271, 7.58, 18.944], [4.858, 2.319, 15.699], [3.286, 2.263, 18.94]]}, "structure_after_r2SCAN": {"cell_angstrom": [10.5, 10.5, 30.0], "elements": "O O O O O Si O Si O O O O Si O Si O Si O Si O O O O Si O Si Si Si O Si O O O Si O Si Si O Si Si O O Si O O Si O Si O O O O O O O Si Si O O O O Si O O O O O O Si O O Si O Hf O O O O Hf Hf O O Hf O O Hf O O Hf O Hf O O O O O Hf O Hf O O O O O O O Hf O O O Hf Hf Hf O O Hf O Hf Hf O O O Hf Hf Hf O O O O O O Hf Hf Hf O O Hf O O O O O O Hf O O O Nb O Nb O O O Ba O Nb Ba O O O Ba O Ba O Nb O", "tags": "0001011101010110011000000001011011100000001011011100110001011111101111011222212112112211212122221211222212212112211212122211112221121112111112121111111111111111111111", "positions_angstrom": [[1.98, 3.914, 8.155], [7.871, 2.614, 8.273], [5.545, 5.747, 6.777], [2.628, 2.354, 15.352], [4.013, 0.08, 6.197], [1.926, 1.769, 11.994], [3.69, 5.434, 10.854], [0.963, 4.584, 11.768], [9.98, 6.447, 5.396], [10.144, 4.091, 12.542], [4.756, 4.007, 8.545], [6.052, 1.469, 12.276], [0.583, 4.335, 8.885], [5.171, 7.778, 10.539], [4.162, 8.651, 11.408], [0.914, 9.46, 9.135], [7.845, 2.907, 6.658], [3.491, 1.473, 12.266], [2.159, 10.374, 9.693], [8.814, 4.104, 6.137], [8.344, 1.584, 5.823], [6.611, 7.559, 8.454], [1.002, 4.284, 5.742], [5.262, 9.753, 6.813], [1.362, 9.98, 6.621], [8.335, 0.04, 6.345], [10.143, 5.045, 6.236], [7.092, 1.339, 13.514], [5.351, 8.254, 6.19], [8.182, 6.849, 12.368], [7.504, 10.236, 13.348], [2.798, 0.661, 8.449], [7.78, 7.293, 10.825], [6.314, 9.036, 13.552], [0.971, 1.427, 13.215], [9.176, 7.733, 6.034], [5.084, 4.227, 6.975], [10.095, 8.07, 7.331], [2.203, 3.553, 6.567], [0.196, 9.522, 7.686], [6.27, 3.27, 6.408], [4.989, 9.603, 8.4], [4.766, 2.458, 12.374], [9.394, 0.018, 7.6], [8.679, 0.98, 10.252], [4.827, 4.576, 10.084], [2.123, 1.965, 6.262], [3.303, 6.139, 12.327], [8.155, 2.558, 13.268], [6.18, 5.441, 10.039], [6.756, 10.362, 6.684], [8.835, 9.25, 5.416], [2.998, 7.729, 12.012], [5.706, 9.068, 15.019], [10.26, 2.956, 9.058], [2.582, 0.539, 6.85], [6.294, 7.138, 6.907], [3.368, 9.728, 10.517], [7.734, 7.048, 6.226], [4.294, 6.089, 13.544], [8.295, 3.509, 10.737], [8.577, 3.828, 12.294], [7.019, 7.604, 13.278], [1.813, 5.574, 12.686], [1.414, 0.82, 10.77], [10.331, 5.324, 7.838], [4.964, 3.221, 10.956], [0.671, 5.152, 10.273], [8.838, 2.421, 9.622], [7.829, 5.236, 12.675], [3.7, 4.014, 6.159], [6.453, 7.027, 9.952], [1.193, 2.128, 20.642], [1.151, 7.154, 22.84], [4.648, 0.472, 24.368], [9.9, 0.785, 22.542], [4.647, 3.279, 24.306], [9.908, 4.882, 18.693], [8.151, 1.904, 22.835], [4.603, 0.889, 18.993], [0.48, 8.224, 16.438], [1.148, 0.472, 24.363], [2.913, 3.574, 20.196], [6.414, 2.036, 18.833], [4.652, 8.532, 24.314], [4.652, 7.156, 22.845], [8.115, 8.76, 16.329], [4.762, 0.821, 16.829], [2.901, 9.82, 23.94], [1.15, 7.444, 20.705], [9.902, 9.822, 23.938], [4.67, 4.641, 20.316], [2.9, 0.786, 22.548], [8.151, 5.719, 24.365], [4.646, 5.718, 24.368], [6.404, 8.564, 22.363], [6.627, 10.225, 16.486], [9.9, 6.038, 22.546], [8.198, 0.936, 18.991], [4.613, 7.418, 20.602], [1.149, 5.718, 24.361], [2.9, 6.039, 22.545], [1.147, 3.279, 24.301], [6.4, 6.04, 22.553], [9.928, 10.013, 18.559], [2.894, 3.308, 22.351], [9.898, 4.568, 23.93], [6.331, 10.026, 18.465], [9.9, 8.559, 22.36], [8.166, 4.679, 20.591], [9.914, 3.514, 20.24], [2.896, 4.568, 23.932], [4.649, 1.904, 22.839], [4.683, 9.931, 20.399], [9.856, 7.346, 18.823], [6.402, 9.822, 23.944], [4.589, 2.154, 20.647], [1.149, 1.904, 22.832], [6.38, 8.739, 20.215], [1.154, 8.53, 24.309], [8.149, 3.28, 24.304], [9.895, 3.31, 22.347], [1.124, 6.088, 19.147], [4.668, 6.129, 18.785], [9.86, 8.743, 20.243], [8.122, 9.921, 20.352], [6.398, 3.313, 22.353], [6.4, 0.789, 22.554], [8.152, 8.531, 24.317], [2.85, 10.178, 18.697], [1.095, 10.002, 20.402], [6.398, 4.569, 23.937], [6.402, 3.544, 20.191], [2.921, 8.747, 20.198], [8.162, 7.415, 20.748], [8.155, 0.473, 24.365], [8.165, 6.073, 19.176], [1.14, 4.686, 20.587], [2.773, 4.94, 18.658], [0.987, 0.667, 16.975], [8.195, 2.186, 20.669], [2.909, 8.562, 22.358], [6.511, 7.355, 18.808], [8.152, 7.158, 22.846], [4.694, 6.482, 16.879], [8.236, 0.766, 16.932], [2.61, 10.088, 14.746], [1.431, 0.827, 15.117], [1.87, 3.276, 11.474], [1.232, 0.866, 19.02], [9.62, 7.356, 12.676], [-0.325, 10.403, 14.864], [6.37, 1.384, 14.951], [6.18, 5.587, 15.204], [10.002, 2.012, 18.84], [9.802, 9.543, 16.58], [6.054, 0.799, 9.632], [4.838, 3.215, 13.768], [6.562, 4.882, 18.605], [4.944, 3.65, 16.552], [9.943, 9.798, 12.147], [5.14, 9.384, 12.47], [2.935, 7.685, 15.698], [2.77, 7.436, 18.687], [4.506, 2.289, 15.596], [2.802, 2.109, 18.724]]}, "run_times": ["melt and quench of 2 cells with the learned potential PET-MAD, 64 runs (166 atoms): 2,887 to 5,037 s each on 4 vCPUs (AMD EPYC, Intel Xeon).", "r²SCAN relaxation, 128 runs (166 atoms): 111 to 1,310 s each on 16 vCPUs (AMD EPYC, Intel Xeon).", "HSE06 single point, 4 runs (166 atoms): 377 to 458 s each on 16 vCPUs (AMD EPYC)."]}